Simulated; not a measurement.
{"formula": "CsK2PuF6", "space_group": "R3", "property": "magnetic ground state among collinear orders", "method": {"name": "r²SCAN", "program": "dft", "known_error": "On compounds of Ce, Yb and the actinides in our tests, it told rightly whether a magnet has a net moment or is an antiferromagnet in 29 of 41, and gave moments to 30 of 43 that have no magnetic order."}, "notes": ["The moments are spins alone, and a site's is that within a sphere whose radius is about 0.4 of its atom's shortest bond.", "The values with spin–orbit coupling rest on a further run, with no atom moved and the spins started along c. All the others leave it out. A small change in an actinide's spin doesn't show that the coupling matters little.", "A partly filled 5f shell has several states in r²SCAN, and a calculation can end in one that is up to 0.1 eV per atom above the lowest, with another gap and another ranking of the magnetic orders.", "The moments on plutonium are the spins alone, without the orbital moment, which opposes the spin and is usually as large or larger. The real moments on plutonium, and their order, may be quite different, or they may vanish. With five 5f electrons plutonium's real moment is about 1 μB at most, and with six it is zero, so a larger spin here doesn't mean a larger real moment.", "r²SCAN puts the filled 5f levels of plutonium too high and the empty ones too low, so the real gap may be much wider than r²SCAN's, as it was by 1.5 to 2 eV in our tests of three dioxides.", "With spin–orbit coupling a gap in r²SCAN is usually too narrow, so it needn't be nearer the real one than the gap without."], "caution": "Some of these results are doubtful; see the notes after them.", "values": {"magnetic_order": "ferromagnetic", "kind_of_order_is_decided_in_this_method": false, "net_moment_μB_per_formula_unit": 5.0, "magnetisation_T": 0.26, "site_moments_μB": {"Pu": 4.37}, "with_spin_orbit": {"sizes_of_spin_moments_μB": {"Pu": 4.22}, "net_spin_moment_μB_per_formula_unit": 4.86}, "without_it_on_the_same_k_points": {"sizes_of_spin_moments_μB": {"Pu": 4.37}, "net_spin_moment_μB_per_formula_unit": 5.0}, "list_of_orders_from_another_structure_or_filling": [{"order": "parallel spins", "energy_meV_per_magnetic_atom": 0}, {"order": "spins opposed in 2/3 of the Pu–Pu pairs at 6.61 Å and 1/3 at 7.03 Å", "energy_meV_per_magnetic_atom": 0.0}, {"order": "spins opposed in none of the Pu–Pu pairs at 6.61 Å and all at 7.03 Å", "energy_meV_per_magnetic_atom": 0.1}, {"order": "spins opposed in 2/3 of the Pu–Pu pairs at 6.61 Å and 2/3 at 7.03 Å", "energy_meV_per_magnetic_atom": 0.1}]}, "structure": {"cell": {"a": 6.685, "c": 17.238}, "sites": [["Cs", "3a", 0, 0, 0], ["K", "3a", 0, 0, 0.2179], ["K", "3a", 0, 0, 0.7306], ["Pu", "3a", 0, 0, 0.5183], ["F", "9b", 0.0365, 0.3482, 0.1257], ["F", "9b", 0.0994, 0.7036, 0.274]], "relaxed_in": "r²SCAN", "starting_structure": "a calculated one from the Alexandria database"}, "ground_state": {"method": "r²SCAN", "program": "dft", "energy_above_hull_meV_per_atom": 47}, "notes_on_the_results": {"notes": ["By their coarse meshes of k-points, the list's energies can be several meV off.", "The runs in the list of orders had another structure, spin state or filling of the orbitals than the ground state, so their energies don't measure the coupling of its spins.", "The lowest orders that were compared lie within 1 meV per magnetic atom of each other, so in this method the crystal would order only below about 10 K, if at all, unless other pairs of spins couple more strongly.", "The magnetic order is undecided, since the lowest states are too close to rank with confidence. One of them has opposed spins and no net moment, and the values are for another.", "This is the lowest state found from four collinear starts. The list's distances and energies, per Pu, are from rougher runs with fewer k-points, on the structure to which parallel spins first relaxed. With the two compared states relaxed and with the full k-points, the best other state lies 0.1 meV per Pu higher.", "Parallel spins gain 62 meV per Pu by a distortion that changes the crystal's symmetry, to which an opposed order led, and the comparison allows for that. Much of that gain may come from another filling of the f orbitals, and not from the atoms' moves.", "A distortion to a lower symmetry strains the crystal by up to 0.7% and shifts atoms by up to 0.07 Å, which is averaged out in the structure that is given. Before that averaging, Pu has 6 F at 2.28 to 2.33 Å."]}}